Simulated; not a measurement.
{"formula": "NaSbBr4", "space_group": "C2", "property": "band gap", "method": {"name": "HSE06, without phonons or spin–orbit coupling, but for the values that name the coupling", "program": "dft", "known_error": "In our tests on 31 oxides and halides of Zn, Cd, Ga, In, Ge, Sn or Sb, HSE06's gap was nearly always narrower than the measured one, by 0.55 eV on average."}, "notes": ["HSE06's band edges were sought on its k-mesh, at points where the ground state's bands lie at or near their edges, and where its own levels pointed to a narrower gap. So a place that symmetry doesn't fix is usually taken from those bands, and is only rough.", "The change that spin–orbit coupling makes to the gap is from HSE06 made self-consistent with it.", "Coordinates of k are in the reciprocal axes of the conventional cell."], "caution": "The crystal's structure or ground state is in some doubt; see the notes after the results.", "structure": {"cell": {"a": 12.692, "b": 4.198, "c": 7.243, "beta": 99.87}, "sites": [["Na", "2a", 0, 0, 0], ["Sb", "2b", 0, 0.4905, 0.5], ["Br", "4c", 0.1243, 0.4975, 0.8554], ["Br", "4c", 0.1312, 0.0674, 0.3837]], "relaxed_in": "r²SCAN+rVV10", "starting_structure": "a calculated one from the Alexandria database"}, "values": {"band_gap_eV": 2.9, "gap_type": "indirect", "valence_top_at": "zone-boundary point k = (0.5, 0.5, 0)", "conduction_bottom_at": "near k = (0.37, 0, 0)", "least_direct_gap_eV": 3.07, "least_direct_gap_at": "near k = (0.64, 0, 0.16)", "band_gap_with_spin_orbit_eV": 2.76, "least_direct_gap_with_spin_orbit_eV": 2.92}, "ground_state": {"method": "r²SCAN+rVV10", "program": "dft", "energy_above_hull_meV_per_atom": 28, "band_gap_eV": 2.4, "band_gap_with_spin_orbit_eV": 2.27, "magnetic_order": "none"}, "notes_on_the_results": {"notes": ["The remaining notes are on the crystal's structure and ground state.", "Another structure of this formula, one from Alexandria in space group C2/c, lies 8 meV per atom below the crystal."]}, "run_times": {"this_property": ["HSE06 single point with band energies, 2 runs (6 atoms): 10 s (30 k-points, bands at 5 k-points) and 12 s (64 k-points, bands at 6 k-points) on 16 vCPUs (Intel Xeon).", "HSE06+SOC single point with band energies (6 atoms, 30 k-points, bands at 5 k-points): 83 s on 16 vCPUs (Intel Xeon).", "Together these used 28 vCPU-minutes."]}}